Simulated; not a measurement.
{"formula": "Fe6RhIr", "space_group": "P4/mmm", "property": "relaxed structure and formation energy", "method": {"name": "r²SCAN", "program": "dft", "known_error": "On magnetic metals in our tests, it missed measured formation enthalpies by 0.08 eV per atom and volumes by 2% on average. Its competing phases and elements may have used any of our builds. Put on one zero, their energies agreed within 0.13 meV per atom in nine of ten, but about one magnetic run in fifty ended in another state."}, "notes": ["A learned potential took the relaxation's first steps, and DFT finished it. No distortion of lower symmetry was looked for, except any that an order of spins or orbitals brings, so the crystal may be unstable against one.", "The values with spin–orbit coupling rest on a further run, with no atom moved and the spins started along c. All the others leave it out.", "The hull is built from a list of measured and predicted phases of these elements, in the same method. Most of those were relaxed by a learned potential and then loosely by DFT, which in a few left the potential's cell as it was.", "In our tests the cohesive energies of 22 transition metals missed by 0.4 eV per atom on average, and a compound carries its elements' errors in proportion.", "The states at the Fermi level are averaged over about 0.1 eV.", "A label such as Fe1 counts that element's sites, in the structure's order.", "The formation energy is relative to ferromagnetic bcc Fe, fcc Rh and fcc Ir.", "Our list of phases has no other structure of this formula, so none was compared.", "r²SCAN puts the magnetic metals Cr, Fe and Co too low in energy beside many of their compounds, so one that has been made can seem unstable, most of all where that element is among its competing phases. In our tests, the formation energies of CoSb, Co₂P, Zr₂Co, HfCo₂, FeGe, FeSi and Cr₃Si lay about 0.1 to 0.2 eV per atom above measured ones, but those of Pt's alloys with Cr or Fe (CrPt₃, FePt, FePt₃ and Fe₃Pt) lay about as far below.", "The magnetic orders were compared without spin–orbit coupling, which is strong on Rh and Ir, and can change which is lowest.", "r²SCAN can give a metal moments that are too large, or that the real one lacks, and can choose the wrong order."], "structure": {"cell": {"a": 4.154, "c": 5.867}, "sites": [["Fe", "1a", 0, 0, 0], ["Fe", "1d", 0.5, 0.5, 0.5], ["Fe", "4i", 0, 0.5, 0.2507], ["Rh", "1b", 0, 0, 0.5], ["Ir", "1c", 0.5, 0.5, 0]], "relaxed_in": "r²SCAN", "before_relaxation": {"source": "a calculated one from the Open Quantum Materials Database", "space_group": "P4/mmm", "cell": {"a": 4.145, "c": 5.858}, "sites": [["Fe", "1a", 0, 0, 0], ["Fe", "1d", 0.5, 0.5, 0.5], ["Fe", "4i", 0, 0.5, 0.2503], ["Rh", "1b", 0, 0, 0.5], ["Ir", "1c", 0.5, 0.5, 0]]}}, "values": {"formation_energy_eV_per_atom": -0.151, "energy_above_hull_meV_per_atom": 13, "cohesive_energy_eV_per_atom": 5.22, "band_gap_eV": 0.0, "states_at_fermi_level_per_eV_per_atom": 0.29, "unenhanced_sommerfeld_coefficient_mJ_per_K2_per_mol_of_atoms": 0.68, "density_g_per_cm3": 10.33, "volume_Å3_per_atom": 12.66, "magnetic_order": "ferromagnetic", "kind_of_order_is_decided_in_this_method": true, "net_moment_μB_per_formula_unit": 19.16, "formation_energy_with_spin_orbit_eV_per_atom": -0.15, "band_gap_with_spin_orbit_eV": 0.0, "states_at_fermi_level_with_spin_orbit_per_eV_per_atom": 0.3, "dimensions_of_bonding": 3, "is_polar": false, "nearest_neighbours_Å": {"Fe–Fe": 2.54, "Fe–Rh": 2.54, "Fe–Ir": 2.55}, "neighbours": {"Fe1": "8 Fe at 2.55 Å, 2 Rh at 2.93 Å and 4 Ir at 2.94 Å", "Fe2": "8 Fe at 2.54 Å, 2 Ir at 2.93 Å and 4 Rh at 2.94 Å", "Fe3": "10 Fe (4 at 2.54 to 2.55 and 6 at 2.93 to 2.94 Å), 2 Rh at 2.54 Å and 2 Ir at 2.55 Å", "Rh": "14 Fe (8 at 2.54, 2 at 2.93 and 4 at 2.94 Å)", "Ir": "14 Fe (8 at 2.55, 2 at 2.93 and 4 at 2.94 Å)"}, "lowest_mixture_of_other_formulas": [{"formula": "Fe3Ir", "space_group": "P4/mmm", "share_of_atoms": 0.5, "formation_energy_eV_per_atom": -0.164, "structure_is_by_analogy": true}, {"formula": "Fe3Rh", "space_group": "P4/mmm", "share_of_atoms": 0.5, "formation_energy_eV_per_atom": -0.165, "structure_is_from": "Alexandria"}], "energy_above_that_mixture_meV_per_atom": 13}, "notes_on_the_results": {"notes": ["Its electrons could fill whole bands, but these overlap the next by at least 0.96 eV."]}, "run_times": {"relaxation_and_ground_state": ["The learned potential PET-OMat, first guess at the structure, which DFT may not use (8 atoms): 13 s on 4 vCPUs (AMD EPYC).", "r²SCAN single point, 12 runs (8 atoms): from 10 s (96 k-points, spin-polarised) to 23 s (864 k-points, spin-polarised) on 4 vCPUs (AMD EPYC), summing to 3.3 min.", "r²SCAN single point, 8 runs (16 atoms, spin-polarised): from 7 s (256 k-points, light settings) to 33 s (420 k-points) on 16 vCPUs (AMD EPYC), summing to 2.4 min.", "r²SCAN relaxation, 4 runs (spin-polarised): from 10 s (8 atoms, 392 k-points, 5 steps) to 36 s (16 atoms, 200 k-points, 9 steps) on 16 vCPUs (AMD EPYC), summing to 97 s.", "r²SCAN single point, 2 runs (8 atoms, 490 k-points, spin-polarised, light settings): 39 to 46 s each on 4 vCPUs (AMD EPYC).", "r²SCAN single point with band energies (8 atoms, 864 k-points, bands at 207 k-points, spin-polarised): 18 s on 16 vCPUs (AMD EPYC).", "r²SCAN single point with density of states (8 atoms, 245 k-points, 1,960-point k-mesh for the density of states, spin-polarised): 7 s on 16 vCPUs (AMD EPYC).", "r²SCAN+SOC single point with density of states (8 atoms, 245 k-points, 1,960-point k-mesh for the density of states): 25 s on 16 vCPUs (AMD EPYC).", "Together these used 96 vCPU-minutes."]}}